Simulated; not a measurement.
{"formula": "Ba2(BO3)Br", "space_group": "P-3m1", "property": "point defect", "of": {"defect": "Si on B's site"}, "method": {"name": "r²SCAN supercell at one k-point, searched from several starting structures in PBEsol, relaxed in VASP, given its energies by single points in our DFT code, corrected for its size, and set against HSE06's band edges", "program": "VASP 6.6.1 for the supercells' structures, with our DFT code for their energies, our DFT code for the band edges and the permittivity, and pydefect 0.10.1 for the correction", "known_error": "Twenty donors' levels were 0.15 eV from measured ones on average, but the seven deeper than 0.1 eV were 0.4 off and the worst 1.4; formation energies were 0.5 eV off for Schottky and Frenkel pairs, nearly all in halides, and a like calculation of neutral oxygen vacancies was 0.8 eV off. All those tests but the oxygen vacancies' had VASP's energies for the supercells, and not our DFT code's. The cells weren't relaxed again in our DFT code, which would usually change the energies only slightly. A capture's relaxation and emission peak are more sensitive to that."}, "notes": ["Charges from +1 to −1 were calculated, in a supercell of 56 atoms whose images lie 11.1 Å apart. There, at one mean-value k-point, away from Γ, VASP relaxed eight defect structures with PBEsol, and then, with r²SCAN, the best at each charge that the defect held. A relaxation stops, often at its first step in the second functional, once it is predicted to gain under 4 meV more in the first or 8 meV in the second, and that gain is counted. One that runs out of steps may have up to 50 meV left. The size correction (after Kumagai and Oba) uses a static permittivity of 7.5 to 9.5 by axis.", "The remaining notes are on the crystal's structure and ground state.", "The gap in r²SCAN is typically 20 to 30% too narrow, by our tests."], "caution": "Some of these results are doubtful; see the notes after them.", "structure": {"cell": {"a": 5.527, "c": 11.089}, "sites": [["Ba", "2d", "1/3", "2/3", 0.0733], ["Ba", "2d", "1/3", "2/3", 0.7019], ["B", "2c", 0, 0, 0.1322], ["O", "6i", 0.1449, 0.8551, 0.8681], ["Br", "2d", "1/3", "2/3", 0.3874]], "relaxed_in": "r²SCAN", "starting_structure": "a calculated one from the Open Quantum Materials Database"}, "values": {"host_band_gap_eV": 4.89, "stable_charges": [1, 0, -1], "transition_levels": [{"charges": "+1/0", "above_valence_band_eV": 3.01, "below_conduction_band_eV": 1.87}, {"charges": "0/-1", "above_valence_band_eV": 3.73, "below_conduction_band_eV": 1.16}], "formation_energy_with_fermi_level_at_valence_band_top_eV": {"+1": -1.33, "0": 1.68, "-1": 5.4}, "formation_energy_with_fermi_level_in_mid_gap_eV": 1.11, "growth_for_these_energies": {"favours_the_defect": "most", "chemical_potentials_from_elements_at_0_K_eV": {"Si": -0.65, "B": -0.23}, "in_equilibrium_with": ["solid BaB₆ from the Materials Project", "solid Ba₂SiO₄ from the Materials Project", "solid BaSiO₃ from the Materials Project", "solid Ba₃SiO₄Br₂ (structure by analogy)"]}, "unpaired_electrons": {"+1": 0, "0": 1, "-1": 0}, "capture_of_a_carrier": {"charge_before": 0, "captures": "hole", "zero_phonon_line_eV": 3.01, "relaxation_energy_eV": null, "mean_phonon_energy_meV": null, "huang_rhys_factor": null, "classical_barrier_to_nonradiative_capture_eV": null, "emission_peak_if_radiative_eV": null, "emission_width_at_300_K_eV": null}}, "ground_state": {"method": "r²SCAN", "program": "our DFT code", "energy_above_hull_meV_per_atom": 0, "magnetic_order": "none"}, "notes_on_the_results": {"notes": ["Aligned by the mean electrostatic potential, HSE06's valence-band top lies 0.78 eV below r²SCAN's, and its conduction-band bottom 0.21 eV above r²SCAN's, whose gap is 3.89 eV with the supercell's settings. Unless it is said below, a deep level stays put while those edges move, so its depth changes by that edge's shift.", "The formation energies and levels are from single points in our DFT code with r²SCAN, at the same k-point, on the structures that VASP relaxed: the perfect cell's and the defect's at charges of +1, 0 and −1. The elements' energies are our DFT code's too, as the chemical potentials are. The structures, the spins, the orbitals that decide which states count and the relaxation that follows a capture are VASP's. So are r²SCAN's own gap and band edges above, and the energy by which the perfect crystal traps a carrier, which therefore compares only roughly with the energies here.", "At a charge of +1, it has 3 O at 1.56 Å, where B had 3 O at 1.39 Å. At a charge of 0, with one unpaired electron and 86% of the atoms' spin on one Si and three O, it has 3 O at 1.61 Å, where B had 3 O at 1.39 Å, and lies 0.4 Å off the site. At a charge of −1, it has 3 O at 1.68 Å, where B had 3 O at 1.39 Å, and lies 0.5 Å off the site.", "At a charge of 0 the defect can capture a hole from the valence-band top, which frees 3.01 eV. The energy that the atoms then give to phonons is too sensitive to the small forces that were left on the initial structure, so it isn't given, and nor is what follows from it. Any error in HSE06's gap passes into these energies. The hole is taken from its band's edge, though by this method it first traps itself in this crystal, by 0.50 eV, which would lower the zero-phonon line by as much.", "Br₂ and O₂ are taken as no richer than at 1000 K and 1 bar, and all else is at 0 K. With the Fermi level less than 1.33 eV above the valence-band top its energy is below zero, so it would form until it had pushed the Fermi level back. The supercell's shape and volume were held, and the strain around this Si reaches its images, so the formation energies may be too high or too low.", "Only the nearest neighbours are listed, so longer bonds may be left out. HSE06 often makes so wide a gap too narrow, by a few tenths of an eV or, in the widest, by over 2 eV, so levels may lie further from one edge or both than is given, and one just inside the true gap may be missed. The edges' error also passes into the formation energies of charged states, and of those with a shallow or localised carrier."]}, "run_times": {"this_property": ["Our DFT code, r²SCAN single point (14 atoms, 36 k-points): 6 s on 4 vCPUs (Intel Xeon).", "Our DFT code, HSE06 single point with band energies (14 atoms, 36 k-points, bands at 1 k-point): 27 s on 16 vCPUs (Intel Xeon).", "Our DFT code, r²SCAN single point with band energies (14 atoms, 81 k-points, bands at 4 k-points): 6 s on 4 vCPUs (Intel Xeon).", "Our DFT code, r²SCAN DFPT Γ-point phonons, permittivity and Born charges with their ground state (14 atoms, 36 k-points, further k-points of its own for the field's response): 22 s on 16 vCPUs (AMD EPYC).", "pydefect, finite-size charge corrections, 9 runs: 2 s each on 4 vCPUs, summing to 18 s.", "Our DFT code, r²SCAN single point, 4 runs (56 atoms, 1 k-point): from 18 s to 56 s (spin-polarised) on 4 vCPUs (Intel Xeon), summing to 2.1 min.", "Its runs, timed or not, include those on the perfect crystal, and any on an element, but not those behind its hull of competing phases."]}}